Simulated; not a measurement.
{"formula": "Ba2BiFeSe5", "space_group": "Pnma", "property": "vacancy", "of": {"defect": "Se vacancy", "site": ["Se", "8d", 0.0585, 0.5386, 0.6851], "charge": 0}, "method": {"name": "r²SCAN+rVV10 supercell, relaxed in a fixed cell", "program": "dft", "known_error": "In 25 pure metals the vacancy's energy was 0.3 eV from the measured one on average and up to 1.1 eV off, and five vacancies other than O's in compounds with a gap were 0.2 to 1.1 eV too low; no alloy or metallic compound was checked, and of magnetic compounds only two oxides, whose O vacancies were 0.3 and 0.9 eV too high."}, "notes": ["It is in an antiferromagnetic supercell of 72 atoms that repeats every 9.2 Å.", "In the compound the chemical potential of Se is at most its element's, and wherever it is lower, the vacancy costs less by as much.", "Only the neutral defect was calculated, though in a crystal with a gap a charged one may cost less.", "An element's sites are numbered in the order in which the structure lists them.", "The values leave out spin–orbit coupling.", "The remaining notes are on the crystal's structure and ground state.", "Without a U, the gap in r²SCAN+rVV10 of a compound with moments on an open d shell can be several times too narrow.", "r²SCAN+rVV10 can choose the wrong magnetic order, or give one to a crystal that really has none."], "values": {"formation_energy_with_its_atom_put_in_its_element_eV": 2.23, "the_same_with_no_atom_moved_eV": 2.53, "element_as": "trigonal Se (space group P3_121)", "change_of_net_moment_muB": 2.0}, "structure": {"cell": {"a": 12.631, "b": 9.175, "c": 9.185}, "sites": [["Ba", "8d", 0.1761, 0.0089, 0.1157], ["Bi", "4c", 0.4793, 0.25, 0.9724], ["Fe", "4c", 0.4022, 0.25, 0.3293], ["Se", "4c", 0.0052, 0.25, 0.961], ["Se", "4c", 0.2199, 0.25, 0.3857], ["Se", "4c", 0.2802, 0.25, 0.8709], ["Se", "8d", 0.0585, 0.5386, 0.6851]], "relaxed_in": "r²SCAN+rVV10", "starting_structure": "a calculated one from the Materials Cloud three-dimensional crystals database, as copied in the data set Massive Atomic Diversity"}, "ground_state": {"method": "r²SCAN+rVV10", "program": "dft", "energy_above_hull_meV_per_atom": 0, "magnetic_order": "antiferromagnetic"}, "notes_on_the_results": {"notes": ["Of the sites that DFT relaxed, the cheapest is Se4.", "Relaxing moves the nearest atoms: 1 Fe by 0.19 Å outwards; 1 Bi by 0.03 Å inwards.", "The crystal's gap in r²SCAN+rVV10 is 1.11 eV, and the vacancy leaves 1.0 electrons in it, about 0.6 eV above the valence band.", "A learned potential (PET-OMat) gave DFT its first guesses, and found no other low minimum by pushing the atoms around this vacancy. Also relaxed: another Se4 from its first guess, at the same energy (its largest move is Bi's 0.51 Å, its shortest new contact is Bi–Fe at 2.88 Å and its highest filled level lies about 0.5 eV above the valence band); another Se4 from the undistorted crystal, 0.01 eV higher (its largest move is Bi's 0.24 Å and its highest filled level lies about 0.7 eV above the valence band); Se1, 0.24 eV higher (its largest move is Fe's 0.37 Å and its highest filled level lies about 1.0 eV above the valence band); another Se1, 0.24 eV higher; Se3, 0.38 eV higher; another Se3, 0.39 eV higher; Se2, 0.59 eV higher; another Se2, 0.60 eV higher."]}, "run_times": {"this_property": ["The learned potential PET-OMat, relaxations of a supercell with a vacancy (71 atoms, 8 defect positions): 85 s on 16 vCPUs (AMD EPYC).", "r²SCAN+rVV10 relaxation in a fixed cell, 14 runs (2 k-points, spin-polarised): from 77 s (71 atoms, 6 steps) to 2.2 min (71 atoms, 7 steps) on 16 vCPUs (AMD EPYC), summing to 23 min.", "r²SCAN+rVV10 single point, 24 runs (spin-polarised): from 25 s (72 atoms, 2 k-points) to 3.0 min (71 atoms, 12 k-points) on 16 vCPUs (AMD EPYC), summing to 26 min.", "Together these used 13 vCPU-hours.", "Its runs, timed or not, include those on the perfect crystal, but not any shared ones behind its element's energy."]}}